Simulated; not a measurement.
{"formula": "Rb3Nb(O2)4", "space_group": "I-42m", "property": "relaxed structure and formation energy", "method": {"name": "r²SCAN", "program": "dft", "known_error": "On oxides and halides in our tests, it missed measured formation enthalpies by 0.07 eV per atom and volumes by 1% on average. Its competing phases and elements may have used one too. Put on one zero, their energies agreed within 0.13 meV per atom in nine of ten, but about one magnetic run in fifty ended in another state."}, "notes": ["A learned potential took the relaxation's first steps, and DFT finished it. No distortion of lower symmetry was looked for, except any that an order of spins or orbitals brings, so the crystal may be unstable against one.", "The hull is built from a list of measured and predicted phases of these elements, in the same method. Most of those were relaxed by a learned potential and then loosely by DFT, which in a few left the potential's cell as it was.", "In our tests the cohesive energies of 22 transition metals missed by 0.4 eV per atom on average, and a compound carries its elements' errors in proportion.", "A label such as Rb1 counts that element's sites, in the structure's order.", "The formation energy is relative to bcc Rb, bcc Nb and O₂ molecules.", "Our list of phases has no other structure of this formula, so none was compared.", "In a wide-gap oxide of Ti, V, Nb, Ta, Mo or W, the gap in r²SCAN is typically 0 to 15% below the measured edge of absorption, by our tests."], "structure": {"cell": {"a": 7.1, "c": 7.961}, "sites": [["Rb", "2a", 0, 0, 0], ["Rb", "4d", 0, 0.5, 0.25], ["Nb", "2b", 0, 0, 0.5], ["O", "8i", 0.1353, 0.1353, 0.3149], ["O", "8i", 0.2045, 0.2045, 0.4795]], "relaxed_in": "r²SCAN", "before_relaxation": {"source": "a calculated one from the Materials Project", "space_group": "I-42m", "cell": {"a": 7.118, "c": 7.966}, "sites": [["Rb", "2a", 0, 0, 0], ["Rb", "4d", 0, 0.5, 0.25], ["Nb", "2b", 0, 0, 0.5], ["O", "8i", 0.1372, 0.1372, 0.3135], ["O", "8i", 0.2064, 0.2064, 0.4798]]}}, "values": {"formation_energy_eV_per_atom": -1.528, "energy_above_hull_meV_per_atom": 79, "cohesive_energy_eV_per_atom": 4.14, "band_gap_eV": 3.33, "gap_is_direct": false, "least_direct_gap_eV": 3.48, "density_g_per_cm3": 3.95, "volume_Å3_per_atom": 16.72, "magnetic_order": "none", "dimensions_of_bonding": 3, "is_polar": false, "nearest_neighbours_Å": {"O–O": 1.48, "Nb–O": 2.0, "Rb–O": 2.81}, "neighbours": {"Rb1": "8 O (4 at 2.85 and 4 at 2.97 Å)", "Rb2": "12 O (4 at 2.81, 4 at 3.14 and 4 at 3.34 Å)", "Nb": "8 O (4 at 2.00 and 4 at 2.06 Å)", "O1": "1 O at 1.48 Å, 1 Nb at 2.00 Å (O–O–Nb 71°) and 3 Rb (2 at 2.81 and 1 at 2.85 Å)", "O2": "1 O at 1.48 Å, 1 Nb at 2.06 Å (O–O–Nb 67°) and 5 Rb (1 at 2.97, 2 at 3.14 and 2 at 3.34 Å)"}, "shortest_distances_of_other_pairs_Å": {"Rb–Rb": 3.98, "Rb–Nb": 3.98}, "lowest_mixture_of_other_formulas": [{"formula": "RbO2", "space_group": "Immm", "share_of_atoms": 0.5, "formation_energy_eV_per_atom": -0.936, "structure_is_by_analogy": true}, {"formula": "RbNbO3", "space_group": "P-1", "share_of_atoms": 0.417, "formation_energy_eV_per_atom": -2.728, "structure_is_from": "the Materials Project"}, {"formula": "O2", "space_group": "C2/m", "share_of_atoms": 0.083, "formation_energy_eV_per_atom": -0.028, "structure_is_from": "the Materials Project"}], "energy_above_that_mixture_meV_per_atom": 79}, "measured": ["The measured highest Raman-active phonon that isn't an LO mode is 838 cm⁻¹, by Raman scattering, on a powder (Haeuseler et al., Zeitschrift für Naturforschung, 1997)."], "notes_on_the_results": {"notes": ["The relaxed crystal is itself among the listed phases, one from the Materials Project, and the Materials Project or the COD lists a sample in its space group.", "No moments survive from a start with parallel spins.", "The band gap is indirect, from the zone-boundary point k = (0.5, 0.5, 0) to the zone-boundary point k = (0, 0, 1). The least direct gap lies at the zone-boundary point k = (0, 0, 1). Here k is in the reciprocal axes of the conventional cell."]}, "run_times": {"relaxation_and_ground_state": ["r²SCAN single point, 2 runs (12 atoms): 8 s (75 k-points, spin-polarised) and 8 s (192 k-points) on 4 vCPUs.", "r²SCAN relaxation (12 atoms, 75 k-points, 4 steps): 13 s on 4 vCPUs (Intel Xeon Platinum 8488C).", "r²SCAN single point with band energies, 2 runs (12 atoms, 75 k-points): 6 s (bands at 7 k-points) and 7 s (bands at 36 k-points) on 4 vCPUs.", "Together these used 2.8 vCPU-minutes."]}}